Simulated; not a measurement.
{"formula": "ScIr", "space_group": "Pm-3m", "property": "relaxed structure and ground state", "method": {"name": "r²SCAN+rVV10", "program": "dft", "spin_orbit_shift_from": {"band gap": "r²SCAN+rVV10+SOC", "formation energy": "r²SCAN+rVV10+SOC"}, "in_general": "The crystal is relaxed with density functional theory in a plane-wave PAW code, using r²SCAN+rVV10, with spin. That is r²SCAN, a meta-GGA functional, with the nonlocal rVV10 term for dispersion forces. DFT starts from a learned potential's guess (PET-MAD or PET-OMat) where that lies near the starting structure, and from the starting structure too where the guess goes far. A few collinear magnetic orders are tried wherever a moment survives, and the relaxation keeps the starting symmetry unless such an order lowers it. All this is at 0 K, for perfectly ordered crystals, without zero-point energy, spin–orbit coupling or a Hubbard U."}, "structure": {"cell": {"a": 3.202}, "sites": [["Sc", "1a", 0, 0, 0], ["Ir", "1b", 0.5, 0.5, 0.5]], "relaxed_in": "r²SCAN+rVV10", "starting_structure": "a measured one from the Crystallography Open Database", "before_relaxation": {"space_group": "Pm-3m", "cell": {"a": 3.206}, "sites": [["Sc", "1a", 0, 0, 0], ["Ir", "1b", 0.5, 0.5, 0.5]]}}, "values": {"volume_Å3_per_atom": 16.41, "density_g_per_cm3": 12.0, "formation_energy_eV_per_atom": -1.105, "cohesive_energy_eV_per_atom": 7.01, "band_gap_eV": 0.0, "formation_energy_with_spin_orbit_eV_per_atom": -1.087, "band_gap_with_spin_orbit_eV": 0.0, "magnetic_order": "none"}, "measured": ["Measured at an unlisted temperature: a = 3.206 Å (Transactions of the Metallurgical Society of AIME 224, 1082, 1962; COD 1537629). The relaxed volume is 0.4% smaller."], "notes_on_the_results": {"notes": ["Relaxed ScIr: space group Pm-3m, 2 atoms in the primitive cell, 16.41 Å³ per atom, 12.00 g/cm³", "Neighbours: Sc has 8 Ir at 2.77 Å and 6 Sc at 3.20 Å. Ir has 8 Sc at 2.77 Å and 6 Ir at 3.20 Å.", "Formation energy: −1.105 eV per atom, from hcp Sc (space group P6_3/mmc, ferromagnetic in r²SCAN+rVV10, unlike the real metal; the moments lower it by about 40 meV per atom) and fcc Ir (space group Fm-3m).", "Cohesive energy: 7.01 eV per atom, from free atoms. The elements' own are Sc 4.21, Ir 7.60. The calculated values leave out spin–orbit coupling.", "Magnetism: no moments. No lower state came from starting with parallel spins.", "Band gap (r²SCAN+rVV10): none, as the valence and conduction bands overlap, by at least 0.62 eV. The density of states at the Fermi level, averaged over about 0.1 eV, is 0.18 per eV per atom.", "Band gap in r²SCAN+rVV10, with spin–orbit coupling: none, as the valence and conduction bands overlap by at least 0.34 eV. Without it there is none, as they overlap by at least 0.62 eV. The two overlaps come from different k-points, so a change in them needn't all be the coupling's. The coupling lowers the density of states at the Fermi level by 0.02 per eV per atom, to 0.16.", "In r²SCAN+rVV10 the coupling raises the formation energy by 0.018 eV per atom, to −1.087."]}, "run_times": {"this_calculation": ["r²SCAN+rVV10 single point, 4 runs (2 atoms): from 2 s (13×13×13 k-mesh, light settings) to 9 s (13×13×13 k-mesh, spin-polarised, light settings) on 4 vCPUs, summing to 19 s.", "r²SCAN+rVV10 relaxation, 2 runs (2 atoms): 10 s (6,912 k-points, 2 steps) and 16 s (2,916 k-points, 5 steps) on 4 vCPUs (AMD EPYC).", "r²SCAN+rVV10 single point with band energies, 4 runs (2 atoms, 1,372 k-points): from 2 s (bands at 12 k-points) to 7 s (bands at 739 k-points) on 4 vCPUs, summing to 16 s.", "r²SCAN+rVV10 single point with density of states (2 atoms, 4,394 k-points): 5 s on 4 vCPUs (Intel Xeon).", "r²SCAN+rVV10+SOC single point with density of states (2 atoms, 4,394 k-points): 22 s on 4 vCPUs (Intel Xeon).", "r²SCAN+rVV10+SOC single point with band energies (2 atoms, 4,394 k-points, bands at 11 k-points): 10 s on 4 vCPUs (AMD EPYC).", "Together these used 6.5 vCPU-minutes."]}}